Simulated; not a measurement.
{"formula": "K2CuTaS4", "space_group": "Fddd", "property": "refractive index and optical absorption", "method": {"name": "r²SCAN+rVV10 by independent particles, moved to HSE06's gap, without excitons, local fields, phonons or spin–orbit coupling", "program": "dft", "known_error": "In our tests on 54 crystals with direct gaps over 1.2 eV, it missed the refractive index measured below the gap by 3% on average, while Abbe numbers were about a quarter too high, and absorption near the edge was often only half the measured."}, "notes": ["The onsets share the error of HSE06's gap. In our tests on nine compounds of Cu with an early transition metal, HSE06 was usually too wide, by 0.3 eV on average, and in two such oxides of Ag it was within 0.25.", "Coordinates of k are in the reciprocal axes of the conventional cell.", "The remaining notes are on the crystal's structure and ground state.", "r²SCAN+rVV10 puts Cu's and Ag's filled d levels too high, so such a compound's gap is typically 0.6 to 1.1 eV too narrow, and can close."], "values": {"refractive_index_at_long_wavelengths": 2.15, "electronic_permittivity": 4.63, "refractive_index_at_589_nm": 2.26, "refractive_index_at_589_nm_by_polarisation": {"along a": 2.4, "along b": 2.22, "along c": 2.16}, "birefringence_at_long_wavelengths": 0.194, "birefringence_at_589_nm": 0.235, "abbe_number": 13, "onset_of_direct_absorption_at_1_per_μm_eV": 3.57, "onset_above_band_gap_eV": 0.18, "onset_of_direct_absorption_at_10_per_μm_eV": 3.81, "direct_absorption_at_589_nm_per_μm": 0, "efficiency_of_an_ideal_solar_cell_0.5_μm_thick_by_direct_absorption_percent": 1.0}, "structure": {"origin_choice": 2, "cell": {"a": 5.527, "b": 12.98, "c": 22.885}, "sites": [["K", "16g", 0.125, 0.125, 0.446], ["Cu", "8a", 0.125, 0.125, 0.125], ["Ta", "8b", 0.125, 0.125, 0.625], ["S", "32h", 0.1176, 0.2734, 0.9313]], "relaxed_in": "r²SCAN+rVV10", "starting_structure": "a calculated one, made by putting other elements into a structure from the Materials Project or the Crystallography Open Database and relaxing it with the learned potential PET-OMat"}, "ground_state": {"method": "r²SCAN+rVV10", "program": "dft", "energy_above_hull_meV_per_atom": 0, "magnetic_order": "none"}, "notes_on_the_results": {"notes": ["Every transition is moved up by 0.83 eV, which makes the least direct gap 3.51 eV, as in HSE06. The band gap in HSE06 is 3.40 eV, and without phonons nothing is absorbed between the two.", "The transition across r²SCAN+rVV10's least direct gap, at a point near k = (0.47, 0, 0), is weak: its Kane energy 2|p|²/m is 0.09 eV, as a mean over polarisations (0.00 along a, 0.27 along b and 0.00 along c). The first transition at that point whose mean Kane energy is 1 eV or more lies 0.87 eV higher.", "Some polarisation reaches 1 per μm at 3.53 eV, and at 3.86 eV all of them do, a spread of 0.33 eV. By axis, it is first reached at 3.86 eV along a, 3.53 eV along b and 3.58 eV along c.", "Up to 11 eV, the mean ε₂, smoothed by 0.1 eV, has 5 peaks, of which the lowest in energy and the most prominent are 5.1 at 4.1 eV, 5.7 at 5.1 eV, 5.5 at 6.9 eV and 4.5 at 9.1 eV."]}, "run_times": {"this_property": ["HSE06 single point with band energies (16 atoms, 30 k-points, bands at 5 k-points): 19 s on 16 vCPUs (AMD EPYC).", "r²SCAN+rVV10 single point with independent-particle optics (16 atoms, 48 k-points, 24-point k-mesh for the optics, 159 bands, k·p interpolation between the k-points): 2.9 min on 4 vCPUs (Intel Xeon).", "r²SCAN+rVV10 single point with independent-particle optics (16 atoms, 48 k-points, 1 k-point for the optics, 43 empty bands): 87 s on 4 vCPUs (Intel Xeon).", "Together these used 22 vCPU-minutes."]}}